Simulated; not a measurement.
{"material": "amorphous SiO₂/largely crystalline HfO₂ with an oxide layer of 75% Lu and 25% Sc", "family": "dipole layers between amorphous silica and largely crystalline hafnia", "design": {"dopant": "Sc", "codopant": "Lu", "share": 75}, "added_cations_1e14_per_cm2": {"Lu": 5.44, "Sc": 1.81}, "method": "Learned potentials made this structure. NEP89 quenched the two films, and PET-MAD relaxed them, and then, with every mass set to 25 u, melted the middle of the stack at 5000 K, held it at 3200 K for 4.5 ps, cooled it to 1400 K in 9 ps and then to 100 K, and relaxed it. r²SCAN at 500 eV (PAW, Γ point, dipole correction) then relaxed it for up to 12 steps, towards 0.12 eV/Å. Atoms tagged 0 stayed where the potentials put them, and those tagged 2 moved as one body. The undoped stacks' and crystalline oxides' values were calculated beforehand in the DFT code, with the same PAW files. A threshold shift is the vacuum step of a blank, which is the same stack with a layer of HfO₂, less this stack's.", "check_against_measurements": "This method missed its check: for six elements, differences between mean shifts were 0.32 V off, where 0.25 was allowed and predicting no change gives 0.44. That supports a large change's direction, and not its size. The other quantities are unchecked. No measured shift was compared for Lu. Measured with Sc alone, in other stacks: −0.05 V for a whole film of its oxide, with fixed charge taken out (Adachi et al., ECS Transactions 11(4), 157, 2007).", "limits": "There is no silicon channel, gate metal or fixed charge, and the layer was put at the interface by hand. The potentials have no explicit long-range electrostatics. PET-MAD's energies favour large dipoles more than r²SCAN's do, so it probably exaggerates differences between layers. The slab's free faces can set its gap. The melt's height is fixed by an assumed volume for each oxide, which the added thickness mostly repeats.", "note": "This is one small glass. Its step scatters from glass to glass by 0.6 to 1.2 V, depending on the layer, so only the mean of many is a prediction. A state's shares are as the DFT code divides it among the atoms, and another division would give other shares.", "zero_of_the_shifts": "The blank only adds HfO₂ to HfO₂, which should shift nothing, yet its vacuum step lies 0.26 ± 0.05 V from that of the stack with no layer, for an unknown cause. So the zero of these shifts is unsure by about that much, and those from the blank were mostly more negative than the measured ones. This layer's mean shift is negative from the blank and positive from the stack with no layer, so the calculation doesn't show which way it moves a threshold.", "threshold_shift_of_all_cells_V": {"mean": -0.256, "standard_error": 0.078, "cells": 124, "mean_from_the_stack_with_no_layer": 0.012}, "r2SCAN": {"vacuum_step_hafnia_less_silica_eV": -1.226, "slab_gap_eV": 4.38, "highest_filled_state_shares": {"Si": 0.0, "O": 0.94, "Hf": 0.05, "Lu": 0.02, "Sc": 0.0}, "lowest_empty_state_shares": {"Si": 0.0, "O": 0.4, "Hf": 0.58, "Lu": 0.02, "Sc": 0.0}, "threshold_shift_V": -0.247, "largest_force_left_eV_per_angstrom": 0.22, "dopants": {"Lu": {"effective_coordination_number": 5.01, "oxygen_bond_angstrom": 2.204, "share_of_its_oxygens_on_Si": 0.4, "share_of_its_oxygens_on_Hf": 0.6}, "Sc": {"effective_coordination_number": 4.9, "oxygen_bond_angstrom": 2.033, "share_of_its_oxygens_on_Si": 0.44, "share_of_its_oxygens_on_Hf": 0.56}}, "Si_O_Si_bridges": 42, "oxygens_on_one_Si": 12, "O_O_bonds": 0}, "structure_from_the_learned_potentials": {"cell_angstrom": [10.5, 10.5, 29.0], "elements": "Si Si O O O O O Si O O Si O O O Si O O O Si O O Si Si O O O O Si O O O O Si O Si O Si O Si O O O O O Si O Si Si Si O O Si Si O O O O O O Si O O O O O Si O Si Si O Si O O O O Hf O Hf Hf Hf O O O O O O Hf Hf Hf O O O Hf Hf Hf O O O O O Hf O O O O Hf Hf O O Hf O Hf O O O Hf Hf O O O Hf Hf O O Hf O Hf Hf O Hf O Hf O O O O O O O O O O O O O O O O O Lu Lu O O O O Lu Lu Sc Sc O O Lu Lu O", "tags": "00011101010000001100100100011011000111101101111110000000010110110001011022212212211211211212211211212222111122221212121212111122212211111111222211111111111111111111", "positions_angstrom": [[7.484, 8.54, 6.186], [7.099, 0.85, 6.174], [1.597, 6.34, 5.843], [3.743, 1.31, 10.175], [6.067, 4.452, 12.423], [8.288, 0.017, 11.537], [4.735, 9.194, 8.852], [1.893, 9.36, 11.562], [6.748, 2.186, 5.308], [0.474, 10.122, 11.317], [2.865, 2.581, 6.311], [6.34, 3.605, 7.418], [8.898, 7.745, 6.232], [1.711, 3.65, 5.874], [1.023, 4.974, 6.485], [5.766, 0.5, 7.074], [4.841, 6.365, 11.343], [2.107, 5.414, 12.746], [5.43, 6.338, 5.949], [4.28, 2.982, 5.67], [7.706, 6.201, 11.734], [6.027, 9.98, 8.324], [9.657, 0.68, 8.004], [9.917, 2.533, 11.411], [5.428, 6.012, 7.564], [2.886, 7.628, 7.8], [1.308, 4.886, 8.087], [8.792, 7.27, 12.355], [1.214, 6.396, 10.453], [9.919, 5.189, 6.293], [6.699, 0.33, 9.509], [4.719, 1.266, 17.63], [6.574, 5.019, 8.201], [10.076, 2.051, 8.799], [5.82, 3.424, 5.877], [1.666, 2.883, 10.148], [6.897, 0.715, 11.058], [3.109, 5.774, 16.231], [1.168, 6.502, 12.1], [6.456, 7.503, 5.52], [4.186, 2.292, 12.632], [10.014, 4.541, 9.828], [7.07, 8.876, 7.734], [10.1, 6.294, 12.612], [6.226, 5.639, 11.27], [6.624, 4.93, 9.823], [1.513, 0.294, 16.117], [4.072, 0.944, 11.73], [9.494, 9.756, 10.753], [3.097, 2.569, 7.91], [2.08, 8.963, 5.714], [1.762, 10.338, 6.544], [2.645, 7.499, 6.196], [8.332, 1.097, 7.194], [2.472, 10.2, 7.988], [7.482, 9.965, 5.374], [10.321, 6.966, 8.244], [2.518, 8.822, 10.18], [4.007, 6.961, 5.506], [0.474, 5.753, 9.191], [2.94, 10.387, 12.268], [2.395, 1.121, 5.79], [9.465, 10.045, 9.156], [3.965, 3.95, 10.021], [0.201, 0.15, 6.874], [9.241, 6.435, 7.122], [7.943, 5.784, 7.814], [0.075, 2.95, 10.034], [3.154, 8.936, 8.722], [9.221, 8.196, 11.091], [3.15, 2.698, 9.506], [5.884, 4.93, 5.222], [5.551, 4.207, 21.762], [5.553, 7.707, 21.755], [8.079, 0.713, 21.956], [0.272, 7.799, 19.603], [8.076, 7.712, 21.953], [4.294, 0.707, 23.339], [4.931, 4.817, 16.242], [9.544, 4.209, 23.351], [2.824, 7.704, 21.946], [7.201, 0.786, 18.437], [1.447, 4.124, 18.114], [0.304, 0.72, 21.758], [1.538, 2.354, 20.071], [4.014, 5.983, 19.852], [4.296, 4.205, 23.345], [7.865, 9.385, 18.425], [2.591, 5.913, 18.256], [5.584, 2.459, 23.719], [9.02, 4.608, 18.789], [0.3, 4.207, 21.768], [9.545, 7.71, 23.34], [7.797, 6.165, 18.23], [7.962, 2.756, 18.358], [3.145, 2.453, 23.774], [4.283, 9.701, 19.654], [8.497, 2.478, 16.554], [0.336, 9.462, 23.702], [5.049, 9.418, 15.615], [1.713, 9.458, 22.235], [0.302, 7.706, 21.758], [2.828, 0.71, 21.949], [3.146, 9.455, 23.76], [1.194, 5.936, 20.043], [0.476, 0.632, 19.524], [5.282, 4.319, 19.689], [5.535, 6.556, 15.527], [8.395, 5.965, 23.773], [9.548, 0.711, 23.343], [5.555, 0.717, 21.76], [1.709, 2.457, 22.248], [1.382, 9.423, 20.145], [5.584, 9.458, 23.707], [1.475, 0.808, 17.746], [6.961, 5.96, 22.245], [4.813, 0.908, 15.712], [8.076, 4.21, 21.965], [1.804, 9.172, 16.01], [3.146, 5.96, 23.771], [5.053, 7.882, 19.604], [6.963, 9.462, 22.243], [6.469, 7.866, 18.051], [8.836, 7.539, 19.306], [5.436, 0.802, 19.613], [6.742, 2.714, 20.068], [4.293, 7.704, 23.335], [1.708, 5.954, 22.247], [8.397, 9.46, 23.771], [0.235, 4.0, 19.637], [0.335, 5.962, 23.719], [6.96, 2.461, 22.25], [3.708, 7.64, 18.019], [9.922, 9.632, 18.488], [6.756, 9.436, 20.15], [8.558, 6.972, 16.545], [6.65, 5.928, 20.045], [6.559, 1.027, 14.68], [5.026, 3.172, 15.182], [9.611, 2.16, 19.371], [8.397, 2.46, 23.779], [5.584, 5.958, 23.711], [0.336, 2.457, 23.722], [2.825, 4.206, 21.962], [5.544, 0.199, 11.845], [10.498, 0.362, 15.532], [7.002, 2.273, 11.421], [6.516, 4.471, 17.789], [4.241, 2.473, 19.885], [10.164, 8.554, 16.386], [2.907, 2.434, 18.247], [8.187, 2.944, 13.776], [2.786, 1.127, 15.561], [8.19, 9.59, 16.402], [1.614, 8.044, 12.489], [3.603, 7.898, 15.978], [3.81, 4.514, 11.971], [8.582, 1.371, 15.045], [6.17, 2.632, 13.446], [0.912, 7.244, 17.803], [4.018, 4.27, 18.0], [6.978, 8.135, 15.365], [8.442, 3.801, 11.913], [8.251, 7.99, 13.673]]}, "structure_after_r2SCAN": {"cell_angstrom": [10.5, 10.5, 29.0], "elements": "Si Si O O O O O Si O O Si O O O Si O O O Si O O Si Si O O O O Si O O O O Si O Si O Si O Si O O O O O Si O Si Si Si O O Si Si O O O O O O Si O O O O O Si O Si Si O Si O O O O Hf O Hf Hf Hf O O O O O O Hf Hf Hf O O O Hf Hf Hf O O O O O Hf O O O O Hf Hf O O Hf O Hf O O O Hf Hf O O O Hf Hf O O Hf O Hf Hf O Hf O Hf O O O O O O O O O O O O O O O O O Lu Lu O O O O Lu Lu Sc Sc O O Lu Lu O", "tags": "00011101010000001100100100011011000111101101111110000000010110110001011022212212211211211212211211212222111122221212121212111122212211111111222211111111111111111111", "positions_angstrom": [[7.484, 8.54, 6.186], [7.099, 0.85, 6.174], [1.597, 6.34, 5.843], [3.649, 1.176, 10.205], [6.091, 4.579, 12.269], [8.286, 0.043, 11.513], [4.735, 9.194, 8.852], [1.838, 9.248, 11.539], [6.748, 2.186, 5.308], [0.49, 10.13, 11.324], [2.865, 2.581, 6.311], [6.34, 3.605, 7.418], [8.898, 7.745, 6.232], [1.711, 3.65, 5.874], [1.023, 4.974, 6.485], [5.766, 0.5, 7.074], [4.607, 6.371, 11.314], [1.896, 5.313, 12.719], [5.43, 6.338, 5.949], [4.28, 2.982, 5.67], [7.401, 6.615, 11.7], [6.027, 9.98, 8.324], [9.657, 0.68, 8.004], [9.834, 2.556, 11.378], [5.428, 6.012, 7.564], [2.886, 7.628, 7.8], [1.308, 4.886, 8.087], [8.717, 7.398, 12.238], [1.169, 6.384, 10.44], [9.919, 5.189, 6.293], [6.724, 0.348, 9.466], [3.986, 1.727, 16.953], [6.574, 5.019, 8.201], [10.076, 2.051, 8.799], [5.82, 3.424, 5.877], [1.649, 2.871, 10.145], [6.882, 0.705, 11.019], [2.453, 6.237, 15.554], [1.003, 6.422, 12.064], [6.456, 7.503, 5.52], [4.114, 1.939, 12.772], [9.986, 4.538, 9.796], [7.07, 8.876, 7.734], [9.886, 6.23, 12.46], [6.064, 5.795, 11.194], [6.599, 5.033, 9.818], [0.924, 0.645, 15.594], [4.062, 0.712, 11.708], [9.508, 9.806, 10.733], [3.097, 2.569, 7.91], [2.08, 8.963, 5.714], [1.762, 10.338, 6.544], [2.645, 7.499, 6.196], [8.332, 1.097, 7.194], [2.472, 10.2, 7.988], [7.482, 9.965, 5.374], [10.321, 6.966, 8.244], [2.471, 8.748, 10.156], [4.007, 6.961, 5.506], [0.452, 5.742, 9.168], [2.976, 10.128, 12.289], [2.395, 1.121, 5.79], [9.478, 10.054, 9.142], [4.015, 3.764, 10.192], [0.201, 0.15, 6.874], [9.241, 6.435, 7.122], [7.943, 5.784, 7.814], [0.059, 2.948, 10.032], [3.154, 8.936, 8.722], [9.271, 8.227, 10.969], [3.144, 2.62, 9.537], [5.884, 4.93, 5.222], [4.817, 4.734, 21.129], [4.819, 8.234, 21.123], [7.344, 1.24, 21.324], [-0.414, 8.366, 18.962], [7.342, 8.238, 21.32], [3.56, 1.234, 22.707], [4.29, 5.318, 15.629], [8.81, 4.736, 22.719], [2.09, 8.231, 21.314], [6.507, 1.285, 17.796], [0.759, 4.655, 17.462], [-0.43, 1.247, 21.125], [0.878, 2.909, 19.428], [3.291, 6.477, 19.205], [3.562, 4.732, 22.712], [7.206, 9.883, 17.848], [1.897, 6.427, 17.596], [4.85, 2.986, 23.086], [8.341, 5.109, 18.222], [-0.434, 4.734, 21.136], [8.81, 8.237, 22.708], [7.128, 6.616, 17.663], [7.348, 3.227, 17.846], [2.411, 2.98, 23.141], [3.605, 10.16, 18.98], [8.437, 2.791, 16.348], [-0.398, 9.989, 23.07], [4.489, 9.837, 14.943], [0.979, 9.985, 21.602], [-0.432, 8.233, 21.125], [2.094, 1.237, 21.316], [2.412, 9.982, 23.128], [0.507, 6.476, 19.408], [-0.226, 1.181, 18.978], [4.558, 4.791, 19.053], [4.935, 7.0, 14.855], [7.661, 6.492, 23.14], [8.814, 1.238, 22.71], [4.821, 1.244, 21.127], [0.975, 2.984, 21.615], [0.735, 9.959, 19.533], [4.85, 9.985, 23.074], [0.784, 1.221, 17.168], [6.226, 6.486, 21.612], [4.137, 1.265, 15.034], [7.342, 4.737, 21.332], [1.291, 9.556, 15.428], [2.412, 6.487, 23.138], [4.385, 8.348, 18.92], [6.229, 9.989, 21.611], [5.839, 8.363, 17.335], [8.16, 8.02, 18.676], [4.716, 1.288, 18.937], [6.023, 3.203, 19.469], [3.559, 8.231, 22.702], [0.974, 6.481, 21.614], [7.663, 9.988, 23.138], [-0.426, 4.538, 19.02], [-0.399, 6.489, 23.086], [6.226, 2.988, 21.617], [3.136, 8.072, 17.282], [9.136, 10.238, 18.181], [6.048, 9.922, 19.511], [7.881, 7.299, 15.955], [5.9, 6.47, 19.394], [6.098, 1.582, 14.772], [4.398, 3.892, 14.318], [8.891, 2.73, 19.029], [7.663, 2.987, 23.146], [4.85, 6.486, 23.079], [-0.398, 2.984, 23.089], [2.091, 4.733, 21.33], [5.567, 0.033, 11.756], [9.944, 0.545, 14.943], [6.874, 2.268, 11.346], [5.864, 4.901, 17.157], [3.535, 2.961, 19.207], [9.548, 8.78, 15.456], [2.186, 2.922, 17.553], [8.008, 3.069, 13.605], [2.077, 1.606, 15.005], [7.698, 9.979, 15.824], [1.474, 7.959, 12.505], [3.004, 8.296, 15.196], [3.709, 4.509, 12.12], [8.178, 1.564, 14.962], [6.045, 2.85, 13.262], [0.223, 7.766, 17.162], [3.332, 4.761, 17.353], [6.402, 8.515, 14.884], [8.359, 3.905, 11.769], [8.435, 8.274, 13.559]]}, "run_times": ["melt and quench of 2 cells with the learned potential PET-MAD, 64 runs (164 atoms): 2,024 to 5,140 s each on 4 vCPUs (AMD EPYC, Intel Xeon).", "r²SCAN relaxation, 128 runs (164 atoms): 130 to 1,020 s each on 16 vCPUs (AMD EPYC, Intel Xeon).", "HSE06 single point, 4 runs (164 atoms): 425 to 596 s each on 16 vCPUs (AMD EPYC)."]}